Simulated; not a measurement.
{"formula": "CaZnSiO4", "space_group": "Cmcm", "property": "band gap under pressure", "method": {"name": "r²SCAN, from cells of slightly less and more volume with the shape and atoms relaxed, at 0 K", "program": "dft", "known_error": "In our tests of r²SCAN on nine mostly stiff crystals without moments, the gap's dE/d ln V was on average 1.0 eV from the measured one and its dE/dP 7 meV per GPa, though a soft crystal's error per GPa can be many times that."}, "notes": ["The remaining notes are on the crystal's structure and ground state.", "The gap in r²SCAN is typically 20 to 30% too narrow, by our tests."], "structure": {"cell": {"a": 5.976, "b": 9.013, "c": 6.248}, "sites": [["Ca", "4a", 0, 0, 0], ["Zn", "4c", 0, 0.3412, 0.25], ["Si", "4c", 0, 0.6389, 0.25], ["O", "8f", 0, 0.2577, 0.5357], ["O", "8g", 0.2147, 0.5234, 0.25]], "relaxed_in": "r²SCAN", "starting_structure": "a calculated one from the Alexandria database"}, "values": {"gap_slope_with_pressure_meV_per_GPa": 34.3, "gap_slope_with_log_volume_eV": -4.38, "least_direct_gap_slope_with_log_volume_eV": -4.17, "hydrostatic_bulk_modulus_GPa": 128}, "ground_state": {"method": "r²SCAN", "program": "dft", "energy_above_hull_meV_per_atom": 54, "band_gap_eV": 3.69, "magnetic_order": "none"}, "notes_on_the_results": {"notes": ["With 2% less and more volume (steps of 0.02 in ln V), and the shape and atoms relaxed, the pressure changes by +2.68 and −2.44 GPa, which is a bulk modulus of 128 GPa. Each 1% of volume changes a by 0.42%, b by 0.36% and c by 0.22%.", "The r²SCAN gap changes by +88 meV when squeezed and by −87 meV when stretched, so dE/d ln V is −4.38 eV and dE/dP is 34.3 meV per GPa.", "The least direct gap changes by +84 meV when squeezed and by −83 meV when stretched, so its dE/d ln V is −4.17 eV and its dE/dP is 32.6 meV per GPa."]}, "run_times": {"this_property": ["r²SCAN relaxation in a fixed cell, 6 runs (14 atoms, 240 k-points): from 8 s (5 steps) to 14 s (3 steps) on 16 vCPUs, summing to 58 s.", "r²SCAN single point with band energies, 3 runs (14 atoms, bands at 32 k-points): from 7 s to 23 s (both of those: 60 k-points) on 4 vCPUs (AMD EPYC), summing to 37 s.", "Together these used 18 vCPU-minutes."]}}